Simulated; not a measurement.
{"formula": "BaSr2Au9", "space_group": "R-3m", "property": "Bader charges", "method": {"name": "r²SCAN, with Bader's analysis of the density", "program": "our DFT code", "known_error": "In our tests on over 100 crystals, our DFT code's and VASP's mean charges of an element differed by 0.01 e in the median, and by about 0.3 e at most, in perchlorates, where our DFT code's match a calculation with all the electrons."}, "notes": ["Sites are numbered by element in the order of the structure's list, and are given only where an element's atoms differ by 0.05 e or more.", "A Bader charge is not an oxidation state: in a salt it's usually smaller, and in an alloy it also counts how the atoms share the space.", "Our own script averages the atoms' charges, and gives any maximum of the density on a bond between two like atoms of a non-metal or metalloid to those atoms.", "Electrons between the atoms, as in an electride, count as an atom's unless the density has a maximum there.", "The values leave out spin–orbit coupling."], "structure": {"cell": {"a": 5.775, "c": 28.039}, "sites": [["Ba", "3a", 0, 0, 0], ["Sr", "6c", 0, 0, 0.1426], ["Au", "3b", 0, 0, 0.5], ["Au", "6c", 0, 0, 0.3326], ["Au", "18h", 0.1657, 0.8343, 0.2489]], "relaxed_in": "r²SCAN", "starting_structure": "a calculated one from the Alexandria database"}, "values": {"mean_charges_e": {"Ba": 1.38, "Sr": 1.41, "Au": -0.47}, "charges_of_unlike_sites_e": {"Au1": -0.6, "Au2": -0.35, "Au3": -0.48}, "mean_basin_volumes_Å3": {"Ba": 25.0, "Sr": 18.6, "Au": 23.1}}, "ground_state": {"method": "r²SCAN", "program": "our DFT code", "energy_above_hull_meV_per_atom": 59, "magnetic_order": "none"}, "run_times": {"this_property": ["Our DFT code, r²SCAN single point with Bader charges (12 atoms, 392 k-points): 34 s on 4 vCPUs (AMD EPYC)."]}}